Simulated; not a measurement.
{"formula": "CsAuAsS3", "space_group": "C2/m", "property": "orbital make-up of the electronic states", "method": {"name": "r²SCAN+rVV10, with Löwdin's projections of the states", "program": "our DFT code", "known_error": "In our tests on 61 crystals, our DFT code and VASP agreed within 0.05 eV on a centre and 1 point on a share nine times in ten, but another choice of orbitals often changes a share by 10 to 60% of itself, and typically moves a centre by 0.1 eV, or by 0.3 for an early metal's d and 0.7 for a metal's p."}, "notes": ["Our DFT code projects the states on free atoms' orbitals, made orthogonal by Löwdin's method, and our own script averages over energy, so counts and shares are approximate.", "A shell's centre is the mean energy of the middle 80% of its filled states, over all its element's atoms, and its marks are the means around their 10% and 90% points. Its count includes its share of the bonds, so a formally empty shell has one too.", "Energies are from the valence-band top, and states are counted down to −12 eV, or −17 for Cs 5p, As 4s, As 4p and S 3p. A shell may have gaps between its marks, so its centre is a mean and needn't be a level. Weight in a distant band can pull a mark far out, and the centre too.", "The shares of the highest filled and the lowest empty state are means over any states that are degenerate with them. Those within 0.3 eV can differ, since a flatter band nearby can outweigh that state.", "The rest of the states lies in shells that aren't named, such as most elements' outer s, or in no orbital, as between the atoms. Most metals' empty p shells aren't projected on, so their neighbours' counts and shares take in part of that weight.", "The empty d shell of Cs isn't projected on, so the other atoms' shares take in part of that weight.", "These states are calculated without spin–orbit coupling, which would split Au 5d and Cs 5p.", "The remaining notes are on the crystal's structure and ground state.", "The gap in r²SCAN+rVV10 is typically 20 to 30% too narrow, by our tests."], "values": {"filled_shells": {"Cs 5p": {"electrons_per_atom": 6.0, "centre_eV": -7.14, "lower_mark_eV": -7.3, "upper_mark_eV": -6.7}, "Au 5d": {"electrons_per_atom": 9.6, "centre_eV": -2.77, "lower_mark_eV": -4.6, "upper_mark_eV": -1.3}, "As 4s": {"electrons_per_atom": 1.4, "centre_eV": -12.43, "lower_mark_eV": -15.4, "upper_mark_eV": -6.8}, "As 4p": {"electrons_per_atom": 2.9, "centre_eV": null, "lower_mark_eV": null, "upper_mark_eV": -2.1}, "S 3p": {"electrons_per_atom": 4.6, "centre_eV": -2.18, "lower_mark_eV": -5.8, "upper_mark_eV": -0.4}}, "shares_within_0.3_eV_of_the_valence_band_top_percent": {"S 3p": 84, "Au 5d": 11, "As 4p": 2, "the rest": 3}, "shares_within_0.3_eV_of_the_conduction_band_bottom_percent": {"S 3p": 47, "As 4s": 23, "As 4p": 7, "Au 5d": 4, "the rest": 19}, "shares_of_the_highest_filled_state_percent": {"S 3p": 89, "Au 5d": 10, "the rest": 1}, "shares_of_the_lowest_empty_state_percent": {"S 3p": 47, "As 4s": 23, "As 4p": 6, "Au 5d": 5, "the rest": 19}}, "structure": {"cell": {"a": 12.618, "b": 7.18, "c": 8.16, "beta": 113.89}, "sites": [["Cs", "4i", 0.2076, 0, 0.7303], ["Au", "4g", 0, 0.237, 0], ["As", "4i", 0.4665, 0, 0.3343], ["S", "4i", 0.2846, 0, 0.2069], ["S", "8j", 0.0547, 0.2449, 0.3041]], "relaxed_in": "r²SCAN+rVV10", "starting_structure": "a calculated one from the Alexandria database"}, "ground_state": {"method": "r²SCAN+rVV10", "program": "our DFT code", "energy_above_hull_meV_per_atom": 13, "magnetic_order": "none"}, "notes_on_the_results": {"notes": ["Part of As 4p lies far down, among the s bands, which pull its lower mark down to −12.8 eV, and can pull its centre too, which comes out at −5.99 eV, so neither is given as a value.", "The highest energy at which Cs 5p holds most of the states is −6.92 eV, and the next band begins 0.80 eV above that."]}, "run_times": {"this_property": ["Our DFT code, r²SCAN+rVV10 single point with density of states (12 atoms, 100 k-points, 800-point k-mesh for the density of states): 51 s on 16 vCPUs (Intel Xeon)."]}}